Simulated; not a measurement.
{"formula": "Mn3Ti3Sb2O16", "space_group": "P1", "property": "band gap", "method": {"name": "HSE06, without phonons or spin–orbit coupling, but for the values that name the coupling", "program": "dft", "known_error": "In our tests on 44 magnetic insulators of 3d metals, HSE06 missed the measured gap, mostly an edge of absorption, by 0.7 eV on average, and was usually too wide."}, "notes": ["The least direct gap is taken within one spin.", "That is with the moments along c, and is only an estimate, since a magnet's band edges may be other states in the two methods.", "Coordinates of k are in the reciprocal axes of the conventional cell.", "The remaining notes are on the crystal's structure and ground state.", "r²SCAN+U can choose the wrong magnetic order, or give one to a crystal that really has none."], "structure": {"cell": {"a": 5.854, "b": 5.935, "c": 9.24, "alpha": 90.74, "beta": 90.37, "gamma": 119.03}, "sites": [["Mn", "1a", 0, 0, 0], ["Mn", "1a", 0.1642, 0.3296, 0.4961], ["Mn", "1a", 0.5014, 0.5122, 0.0025], ["Ti", "1a", 0.1729, 0.8293, 0.5043], ["Ti", "1a", 0.5116, 0.0179, 0.0018], ["Ti", "1a", 0.6717, 0.3353, 0.5036], ["Sb", "1a", 0.0106, 0.5103, 0.7814], ["Sb", "1a", 0.6627, 0.8143, 0.2781], ["O", "1a", 0.1716, 0.8349, 0.896], ["O", "1a", 0.1829, 0.3567, 0.889], ["O", "1a", 0.2949, 0.6711, 0.6369], ["O", "1a", 0.332, 0.1684, 0.5928], ["O", "1a", 0.3363, 0.1805, 0.0938], ["O", "1a", 0.3727, 0.6849, 0.1254], ["O", "1a", 0.504, 0.4984, 0.3932], ["O", "1a", 0.5067, 0.9856, 0.3958], ["O", "1a", 0.6667, 0.8259, 0.9016], ["O", "1a", 0.6794, 0.3415, 0.8955], ["O", "1a", 0.7853, 0.6513, 0.1316], ["O", "1a", 0.8036, 0.1093, 0.1344], ["O", "1a", 0.85, 0.6416, 0.6311], ["O", "1a", 0.8591, 0.2198, 0.6332], ["O", "1a", 0.9851, 0.9649, 0.3896], ["O", "1a", 0.9992, 0.4918, 0.398]], "relaxed_in": "r²SCAN+U (U = 1.7 eV on Mn and 1.4 eV on Ti)", "starting_structure": "a calculated one from the Alexandria database"}, "values": {"band_gap_eV": 2.22, "gap_type": "indirect", "valence_top_at": "zone-boundary point k = (0.5, −0.5, 0.5)", "conduction_bottom_at": "zone-boundary point k = (0.5, 0, −0.5)", "least_direct_gap_eV": 2.32, "least_direct_gap_at": "zone-boundary point k = (0.5, 0, −0.5)", "band_gap_with_spin_orbit_eV": 2.22, "sizes_of_the_largest_moments_within_atomic_spheres_μB": {"Mn": 3.34}}, "ground_state": {"method": "r²SCAN+U", "program": "dft", "energy_above_hull_meV_per_atom": 111, "band_gap_eV": 1.02, "band_gap_with_spin_orbit_eV": 1.02, "magnetic_order": "ferromagnetic"}, "notes_on_the_results": {"notes": ["Both edges belong to the majority spin.", "Spin–orbit coupling doesn't change the gap in r²SCAN+U on this structure, and so is taken not to change HSE06's."]}, "run_times": {"this_property": ["HSE06 single point with band energies (24 atoms, 32 k-points, bands at 6 k-points, spin-polarised): 88 s on 16 vCPUs (AMD EPYC)."]}}